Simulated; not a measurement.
{"formula": "Gd11Ni4In9", "space_group": "Cmmm", "property": "electric field gradients and quadrupole couplings", "method": {"name": "r²SCAN", "program": "our DFT code", "known_error": "In our tests on 74 crystals, none a known magnet or with a U, 83 quadrupole couplings lay typically 10% from the measured ones, but small ones can be far off, and in four salts with nearly degenerate d orbitals Fe's Mössbauer splittings were mostly 1.6 to 3 times too large."}, "notes": ["The gradients are for atoms at rest. Vzz is the tensor's principal value of largest size. A coupling is the size of eQVzz/h, for the isotope's tabulated quadrupole moment Q (Stone, IAEA, INDC(NDS)-0833, 2021). A site's number counts its element's sites in the structure's order.", "Spin–orbit coupling is left out, which can move the gradients at and beside Gd and In. In our tests it moved some heavy elements' by next to nothing, and Bi's in Bi₂Se₃ by over half.", "The gradient at Ni is less sure than the known error says. In our repeats of gradients over 0.3 × 10²¹ V/m² that passed our other checks, our DFT code's and VASP's sizes differed by over a quarter at 17 of 48 sites of Ni and 12 of 44 of Ir, against 4% of all others.", "The gradient at Gd1, Gd2, Gd4 and Gd5 is less sure than the known error says: in our tests on three metals, Gd's was 0.4 to 1.6 times the measured one.", "The gradients are those of the magnetic state, whose order, uneven filling of the orbitals or slight distortion can give a site a gradient or an asymmetry that the structure's symmetry forbids. Where it makes a site's atoms differ, the largest is given. An NQR line leaves out the hyperfine field of that order, which would split it.", "The remaining notes are on the crystal's structure and ground state.", "r²SCAN can choose the wrong magnetic order in a metal."], "caution": "Some of these results are doubtful; see the notes after them.", "values": {"sites": {"Gd1": {"Vzz_1e21_V_per_m2": 5.81, "asymmetry": 0.93, "isotope": "155Gd", "quadrupole_coupling_size_MHz": 178, "highest_NQR_line_MHz": 101}, "Gd2": {"Vzz_1e21_V_per_m2": 7.5, "asymmetry": 0.57, "isotope": "155Gd", "quadrupole_coupling_size_MHz": 230, "highest_NQR_line_MHz": 121}, "Gd3": {"Vzz_1e21_V_per_m2": null}, "Gd4": {"Vzz_1e21_V_per_m2": 8.33, "asymmetry": 0.47, "isotope": "155Gd", "quadrupole_coupling_size_MHz": 256, "highest_NQR_line_MHz": 133}, "Gd5": {"Vzz_1e21_V_per_m2": 3.33, "asymmetry": 0.6, "isotope": "155Gd", "quadrupole_coupling_size_MHz": 102, "highest_NQR_line_MHz": 54.1}, "Ni": {"Vzz_1e21_V_per_m2": 6.62, "asymmetry": 0.62, "isotope": "61Ni", "quadrupole_coupling_size_MHz": 25.9, "highest_NQR_line_MHz": 13.8}, "In1": {"Vzz_1e21_V_per_m2": 5.66, "asymmetry": 0.01, "Vzz_axis": "along c", "isotope": "115In", "quadrupole_coupling_size_MHz": 106, "highest_NQR_line_MHz": 17.6}, "In2": {"Vzz_1e21_V_per_m2": 8.52, "asymmetry": 0.54, "Vzz_axis": "along c", "isotope": "115In", "quadrupole_coupling_size_MHz": 159, "highest_NQR_line_MHz": 25.9}, "In3": {"Vzz_1e21_V_per_m2": -7.95, "asymmetry": 0.98, "isotope": "115In", "quadrupole_coupling_size_MHz": 148, "highest_NQR_line_MHz": 22.7}}}, "structure": {"cell": {"a": 14.54, "b": 21.809, "c": 3.657}, "sites": [["Gd", "2a", 0, 0, 0], ["Gd", "4g", 0.3142, 0, 0], ["Gd", "4i", 0, 0.158, 0], ["Gd", "4i", 0, 0.3753, 0], ["Gd", "8p", 0.246, 0.1695, 0], ["Ni", "8q", 0.1529, 0.3981, 0.5], ["In", "2c", 0.5, 0, 0.5], ["In", "8q", 0.103, 0.2648, 0.5], ["In", "8q", 0.1512, 0.0698, 0.5]], "relaxed_in": "r²SCAN", "starting_structure": "a calculated one from the Materials Project"}, "ground_state": {"method": "r²SCAN", "program": "our DFT code", "energy_above_hull_meV_per_atom": 0, "magnetic_order": "ferrimagnetic", "kind_of_order_is_decided_in_this_method": false}, "notes_on_the_results": {"notes": ["In 10²¹ V/m², Vzz comes out as +0.89 (asymmetry 0.49) at Gd3. That isn't given as a value, since it changes much with the k-points.", "At In1, a coarser mesh of k-points changes the gradient by 5%.", "By Löwdin's projections, In1's p orbital along the axis of Vzz holds 0.72 electrons, and the two across it 0.89 each on average; In2's p orbital along the axis of Vzz holds 0.71 electrons, and the two across it 0.82 each on average; In3's p orbital along the axis of Vzz holds 0.87 electrons, and the two across it 0.74 each on average. These counts move charge from anions to cations, so they compare only between sites with like neighbours, and to about 0.03 electron. In our tests an imbalance of under 0.2 electron followed the gradient poorly.", "At Gd1, Gd2, Gd4, Gd5 and Ni, a coarser mesh of k-points may change the gradient by up to a quarter, or by 0.04 × 10²¹ V/m² where it is small.", "Where the asymmetry is near 1, Vzz's sign and axis say little.", "The remaining notes are on the crystal's structure and ground state.", "The magnetic order is undecided, since the lowest states are too close to rank with confidence."]}, "run_times": {"this_property": ["Our DFT code, r²SCAN single point with electric field gradients, 2 runs (24 atoms, spin-polarised): 2.8 min (330 k-points) and 3.8 min (168 k-points) on 16 vCPUs.", "Our DFT code, r²SCAN single point (24 atoms, 168 k-points, spin-polarised): 1.8 min on 16 vCPUs (AMD EPYC).", "Together these used 2.2 vCPU-hours."]}}